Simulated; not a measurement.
{"formula": "Y3Zn3Al2", "space_group": "Cmcm", "property": "magnetic moments under pressure", "method": {"name": "r²SCAN, from cells of slightly less and more volume with the shape and atoms relaxed, at 0 K", "program": "dft", "known_error": "In our tests of r²SCAN on three strongly magnetic metals, the net moment's fall with pressure was within 12% of the measured one in two of them, but three times too small in YFe₂, and in 29 crystals whose d ln m/d ln V was 1 or more, another meta-GGA found no magnetic order in half, and typically differed by a factor of two in the rest."}, "caution": "The crystal's structure or ground state is in some doubt; see the notes after the results.", "values": {"log_moment_slope_with_log_volume": 1.38, "hydrostatic_bulk_modulus_GPa": 73.2}, "structure": {"cell": {"a": 4.353, "b": 10.776, "c": 14.467}, "sites": [["Y", "4c", 0, 0.13, 0.25], ["Y", "8f", 0, 0.4154, 0.1119], ["Zn", "4c", 0, 0.8371, 0.25], ["Zn", "8f", 0, 0.1099, 0.0367], ["Al", "8f", 0, 0.2917, 0.5943]], "relaxed_in": "r²SCAN", "starting_structure": "a calculated one from the Alexandria database"}, "ground_state": {"method": "r²SCAN", "program": "dft", "energy_above_hull_meV_per_atom": 11, "magnetic_order": "ferromagnetic", "kind_of_order_is_decided_in_this_method": false}, "notes_on_the_results": {"notes": ["With 2% less and more volume (steps of 0.02 in ln V), and the shape and atoms relaxed, in the same magnetic order, the pressure changes by +1.52 and −1.41 GPa, which is a bulk modulus of 73.2 GPa. Each 1% of volume changes a by 0.31%, b by 0.34% and c by 0.36%.", "The integral of the spin density's size, which is 0.08 μB per atom, changes by −3.10% when squeezed and by +2.42% when stretched, so d ln m/d ln V is 1.38. The net moment changes by −0.022 and +0.017 μB per formula unit.", "The remaining notes are on the crystal's structure and ground state.", "The magnetic order is undecided, since a rougher run with opposed spins, which are slight within the atomic spheres, ended near or below parallel spins and wasn't followed up. DFT often gives a metal weak moments that the real one lacks, so this one's may not be real."]}, "run_times": {"this_property": ["r²SCAN relaxation in a fixed cell, 8 runs (16 atoms, 288 k-points, spin-polarised): from 60 s (2 steps) to 2.5 min (4 steps) on 16 vCPUs (Intel Xeon), summing to 14 min."]}}